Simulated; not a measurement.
{"formula": "La21Mn8C12Bi7", "space_group": "Fm-3m", "property": "surface energy and work function", "of": {"face": "(1 0 0)", "terminations": ["La5Bi5, with 2 C at 1.75 Å beneath it as cut", "2 C, with 4 La at 0.56 Å beneath it as cut"]}, "method": {"name": "r²SCAN on a slab", "program": "dft", "known_error": "In our r²SCAN tests on four faces of Fe and Ni, work functions were 0.25 to 1.0 eV too low, and Fe's mean surface energy matched measurement; other magnets' are untested."}, "notes": ["The surface stress is rough: in our test on one face of a metal, it went from 0.8 to 1.9 N/m with the mesh and the thickness.", "The moments are sizes, for each element's outermost atoms, however deep those lie. Each is within a sphere whose radius is about 0.4 of its atom's shortest bond, so a change in that bond at the face changes the value by that alone.", "The cut breaks 12.1 La–Bi (3.46 to 4.06 Å), 8.5 La–La (3.97 to 4.04 Å), 2.8 La–C (2.53 to 2.58 Å) and 2.8 La–Mn (3.25 to 3.38 Å) bonds per nm², for the two new faces together.", "The slab's two sides differ, so its energy and stress are their means, and any pair of numbers is in the order of the terminations.", "The slab is bare and stoichiometric. A learned potential (PET-OMat) chose its cut and starting positions, from which r²SCAN relaxed it, with its middle held. A reconstruction may have been missed, and no other thickness was tried.", "The values leave out spin–orbit coupling.", "The remaining notes are on the crystal's structure and ground state.", "r²SCAN can give a metal moments that are too large, or that the real one lacks, and can choose the wrong order."], "caution": "Some of these results are doubtful; see the notes after them.", "values": {"mean_surface_energy_J_per_m2": 0.82, "work_function_eV": [3.19, 2.73], "mean_tensile_surface_stress_averaged_over_directions_N_per_m": 1.0, "outer_atoms_move_out_from_slab_middle_A": [{"La": {"least": -0.24, "greatest": 0.19}, "Bi": {"least": -0.62, "greatest": -0.02}}, {"C": -0.35}], "moment_within_spheres_of_topmost_atoms_μB": [{"Mn": 2.61}, {"Mn": {"least": 0.72, "greatest": 2.95}}], "their_moment_within_spheres_in_the_crystal_μB": [{"Mn": 2.52}, {"Mn": 2.52}]}, "structure": {"cell": {"a": 16.755}, "sites": [["La", "4a", 0, 0, 0], ["La", "32f", 0.1383, 0.1383, 0.1383], ["La", "48i", 0.5, 0.1713, 0.1713], ["Mn", "32f", 0.306, 0.306, 0.306], ["C", "48g", 0.1046, 0.25, 0.25], ["Bi", "4b", 0.5, 0.5, 0.5], ["Bi", "24e", 0.2066, 0, 0]], "relaxed_in": "r²SCAN", "starting_structure": "a measured one from the Crystallography Open Database", "slab": {"atoms": 96, "thickness_A": 16.8, "surface_cell": {"a": 11.85, "b": 11.85, "gamma": 90.0}}}, "ground_state": {"method": "r²SCAN", "program": "dft", "energy_above_hull_meV_per_atom": 0, "magnetic_order": "antiferromagnetic"}, "notes_on_the_results": {"notes": ["The slab was started in the crystal's magnetic order, and no other was tried at the face. Some Mn atoms near a face lost over 1.5 μB. That may be real, but the run may also have settled in a higher state, which would make its values false.", "Another cut of this face gives 0.84 J/m², as the mean of its two sides.", "The remaining notes are on the crystal's structure and ground state.", "In its magnetic order, a distortion shifts atoms by up to 0.09 Å, which is averaged out in the structure that is given."]}, "run_times": {"this_property": ["The learned potential PET-OMat, first guess at the structure, which DFT may not use (48 atoms): 16 s on 4 vCPUs (AMD EPYC).", "The learned potential PET-OMat, screening and relaxations of candidate slabs, 3 runs (at most 96 atoms): from 42 s (1 face) to 3.0 min (3 faces) on 16 vCPUs (AMD EPYC), summing to 5.0 min.", "r²SCAN relaxation in a fixed cell, 3 runs (96 atoms, spin-polarised, cell with vacuum): from 20 min (16 k-points, 12 steps) to 48 min (12 k-points, 13 steps) on 32 vCPUs, summing to 97 min.", "r²SCAN relaxation in a fixed cell (96 atoms, 16 k-points, spin-polarised, cell with vacuum, 6 steps): 26 min on 16 vCPUs (Intel Xeon).", "r²SCAN single point, 5 runs (spin-polarised): from 10 min (48 atoms, 220 k-points) to 23 min (96 atoms, 25 k-points, cell with vacuum) on 32 vCPUs (Intel Xeon), summing to 78 min.", "r²SCAN single point, 2 runs (spin-polarised): 15 min (96 atoms, 25 k-points, cell with vacuum) and 26 min (48 atoms, 175 k-points) on 16 vCPUs (Intel Xeon).", "Together these used 113 vCPU-hours.", "These runs were for 4 cuts of its faces together."]}}